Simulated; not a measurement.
{"formula": "NiCu4Sn", "space_group": "Pmmn", "property": "Mössbauer parameters", "of": {"nucleus": "119Sn"}, "method": {"name": "r²SCAN", "program": "dft", "known_error": "In our tests its isomer shifts missed 27 measured ones by 0.12 mm/s on average, and its splittings were typically a quarter off, and too large for tin(II)."}, "notes": ["The parameters are for atoms at rest. Velocities are for the γ ray of 23.87 keV. The splitting has the sign of eQVzz, for the excited level's tabulated quadrupole moment Q of −132 mb (Stone, IAEA, INDC(NDS)-0833, 2021).", "The isomer shift is against CaSnO₃ or SnO₂, from the density at the nucleus by a straight line that is fitted to the measured shifts of 27 sites. How well it ranks similar crystals hasn't been tested.", "Spin–orbit coupling is left out, which can move the gradients at and beside Sn. In our tests it moved some heavy elements' by next to nothing, and Bi's in Bi₂Se₃ by over half."], "structure": {"origin_choice": 2, "cell": {"a": 3.795, "b": 7.841, "c": 5.186}, "sites": [["Ni", "2a", 0.25, 0.25, 0.1193], ["Cu", "4e", 0.25, 0.5777, 0.1155], ["Cu", "4e", 0.25, 0.5849, 0.6436], ["Sn", "2a", 0.25, 0.25, 0.6205]], "relaxed_in": "r²SCAN", "starting_structure": "a calculated one from the Alexandria database"}, "values": {"sites": {"Sn": {"isomer_shift_mm_per_s": 1.51, "quadrupole_splitting_mm_per_s": 0.53, "Vzz_1e21_V_per_m2": -6.21, "asymmetry": 0.4, "Vzz_axis": "along c (towards a neighbouring Ni)"}}}, "ground_state": {"method": "r²SCAN", "program": "dft", "energy_above_hull_meV_per_atom": 107, "magnetic_order": "none"}, "notes_on_the_results": {"notes": ["At Sn, a coarser mesh of k-points changes the quadrupole splitting by 0.03 mm/s.", "By Löwdin's projections, Sn's valence shell holds 1.51 s and 3.38 p electrons, of which the p orbital along the axis of Vzz holds 1.13 electrons, and the two across it 1.12 each on average. These counts move charge from anions to cations, so they compare only between sites with like neighbours, and to about 0.03 electron. In our tests an imbalance of under 0.2 electron followed the gradient poorly. In a few test crystals an s electron was worth about +3.6 mm/s of shift, and a p electron −0.4."]}, "run_times": {"this_property": ["r²SCAN single point with electric field gradients, 2 runs (12 atoms): 18 s (600 k-points) and 49 s (1,188 k-points) on 16 vCPUs (Intel Xeon).", "r²SCAN single point (12 atoms, 600 k-points): 30 s on 16 vCPUs (Intel Xeon).", "Together these used 26 vCPU-minutes."]}}